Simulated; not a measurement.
{"formula": "Ti2ON2", "space_group": "P1", "property": "Bader charges", "method": {"name": "r²SCAN, with Bader's analysis of the density", "program": "our DFT code", "known_error": "In our tests on over 100 crystals, our DFT code's and VASP's mean charges of an element differed by 0.01 e in the median, and by about 0.3 e at most, in perchlorates, where our DFT code's match a calculation with all the electrons."}, "notes": ["Sites are numbered by element in the order of the structure's list, and are given only where an element's atoms differ by 0.05 e or more.", "A Bader charge is not an oxidation state: in a salt it's usually smaller, and in an alloy it also counts how the atoms share the space.", "Our own script averages the atoms' charges, and gives any maximum of the density on a bond between two like atoms of a non-metal or metalloid to those atoms.", "The remaining notes are on the crystal's structure and ground state.", "The gap in r²SCAN is typically 20 to 30% too narrow, by our tests."], "structure": {"cell": {"a": 8.136, "b": 8.163, "c": 8.177, "alpha": 109.53, "beta": 109.42, "gamma": 109.27}, "sites": [["Ti", "1a", 0, 0, 0], ["Ti", "1a", 0.007, 0.4925, 0.5024], ["Ti", "1a", 0.0463, 0.6968, 0.242], ["Ti", "1a", 0.2189, 0.1702, 0.4542], ["Ti", "1a", 0.2597, 0.466, 0.221], ["Ti", "1a", 0.2698, 0.9573, 0.7089], ["Ti", "1a", 0.3009, 0.7449, 0.9567], ["Ti", "1a", 0.4666, 0.2081, 0.17], ["Ti", "1a", 0.4909, 0.9091, 0.4094], ["Ti", "1a", 0.5158, 0.423, 0.9139], ["Ti", "1a", 0.546, 0.708, 0.7505], ["Ti", "1a", 0.7171, 0.6672, 0.4666], ["Ti", "1a", 0.7436, 0.9575, 0.1993], ["Ti", "1a", 0.7565, 0.4658, 0.7055], ["Ti", "1a", 0.7944, 0.2534, 0.963], ["Ti", "1a", 0.9708, 0.2167, 0.6641], ["O", "1a", 0.0277, 0.2174, 0.9294], ["O", "1a", 0.2052, 0.9497, 0.9302], ["O", "1a", 0.21, 0.1893, 0.7183], ["O", "1a", 0.4886, 0.4653, 0.1659], ["O", "1a", 0.7127, 0.1809, 0.669], ["O", "1a", 0.7646, 0.9161, 0.4425], ["O", "1a", 0.9794, 0.735, 0.4732], ["O", "1a", 0.9811, 0.906, 0.1947], ["N", "1a", 0.0197, 0.4465, 0.2456], ["N", "1a", 0.0319, 0.4908, 0.7577], ["N", "1a", 0.2434, 0.6803, 0.1578], ["N", "1a", 0.2626, 0.2266, 0.2521], ["N", "1a", 0.2941, 0.7255, 0.6981], ["N", "1a", 0.3057, 0.9678, 0.4843], ["N", "1a", 0.481, 0.6894, 0.4786], ["N", "1a", 0.48, 0.415, 0.6592], ["N", "1a", 0.5209, 0.6822, 0.9855], ["N", "1a", 0.5281, 0.1813, 0.9391], ["N", "1a", 0.5294, 0.0067, 0.2157], ["N", "1a", 0.7147, 0.4118, 0.433], ["N", "1a", 0.7501, 0.9978, 0.9768], ["N", "1a", 0.7953, 0.5084, 0.9831], ["N", "1a", 0.8106, 0.7343, 0.7482], ["N", "1a", 0.9922, 0.2293, 0.4345]], "relaxed_in": "r²SCAN", "starting_structure": "a calculated one from the Materials Project"}, "values": {"mean_charges_e": {"Ti": 2.16, "O": -1.29, "N": -1.52}, "charges_of_unlike_sites_e": {"Ti1": 2.2, "Ti2": 2.13, "Ti3": 2.15, "Ti4": 2.16, "Ti5": 2.16, "Ti6": 2.19, "Ti7": 2.13, "Ti8": 2.18, "Ti9": 2.15, "Ti10": 2.15, "Ti11": 2.11, "Ti12": 2.19, "Ti13": 2.16, "Ti14": 2.14, "Ti15": 2.16, "Ti16": 2.21}, "mean_basin_volumes_Å3": {"Ti": 7.4, "O": 12.1, "N": 12.8}}, "ground_state": {"method": "r²SCAN", "program": "our DFT code", "energy_above_hull_meV_per_atom": 59, "magnetic_order": "none"}, "run_times": {"this_property": ["Our DFT code, r²SCAN single point with Bader charges (40 atoms, 96 k-points): 52 s on 16 vCPUs (AMD EPYC)."]}}